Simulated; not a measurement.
{"title": "Selective deposition: binding and first reactions of PhSH [benzenethiol] on amorphous Al₂O₃ with 7.2 OH per nm²", "notation": "A star marks what is bound to the surface.", "series": [{"series": "Selective deposition: PhSH [benzenethiol] on each surface", "what_changes": "the surface"}, {"series": "Selective deposition: each inhibitor on amorphous Al₂O₃ with 7.2 OH per nm²", "what_changes": "the inhibitor"}], "method": {"slab": "The slab was cut from a glass that the learned potential PET-MAD-S 1.6 quenched from the melt, and that r²SCAN+rVV10 relaxed to zero stress. Its lower part is held, and carries three split water molecules. That potential placed the water, and annealed the slab, and r²SCAN+rVV10 then chose among several forms. For this record DFT relaxed all but the 52 held atoms of the slab's 111 (Al₃₆H₁₄O₆₁), in a periodic cell of 10.36 by 10.70 Å at 90° (1.11 nm²) that is 32.5 Å high.", "dft": "Plane-wave PAW DFT, with a cutoff of 540 eV (around which the plane waves fade out), the Γ point alone, Gaussian smearing of 0.01 eV and a dipole correction. Each gas is one molecule in a box, at the same cutoff. Structures were converged on r²SCAN+rVV10's own forces, to 0.03 eV/Å unless a doubt says otherwise, by our optimiser, in which a learned potential only chooses the next point. Each energy is then a single point with a search for lower electronic states, magnetic ones included. The values in HSE06-D3(BJ), optB88-vdW, rev-vdW-DF2 and ωB97M-V are such single points on r²SCAN+rVV10's structures, and not those methods' own minima or saddles. The values on a finer k-mesh are single points on the same structures.", "search_for_poses": "Poses of the whole molecule were proposed by the learned potential PET-MAD-S 1.6.0 and another learned potential, from 240 starts and by brief heating. DFT relaxed 6 of the lowest. The bound state is the lowest that stayed whole, of those and of the reactions' own starts, and a lower one may exist.", "search_for_reactions": "The sorts of reaction were chosen by rule, from the molecule's groups and the face's sites. Each was searched with the potential PET-MAD (PET-MAD-S 1.6, learned from r²SCAN without spin), with D3(BJ) added, from many docked starts at a few sites of each kind and from the lowest poses, by climbing from half-made bonds and by driving them. A second search with a learned potential proposed further paths. DFT followed the likeliest paths of the likeliest sorts, going by their tops and by how firmly their products are held. A product is its own path's, and a lower one may lie at another site. A saddle has a negative curvature in DFT, and was followed down on both sides. No barrier was searched for between the gas, the bound state and a path's own start. A lower path, or another reaction altogether, may exist.", "warnings": "The optimiser's points go through the program's interface for dynamics, which can warn of a trajectory's energy whenever the search jumps to an unrelated structure. A real change of electronic state at a given structure shows against its single point, and is then listed as a doubt.", "states": "All of these are r²SCAN+rVV10's, unless a key names another method. An atom's number is its place in the cell, and a bonded neighbour is any atom within about 1.3 times the sum of the covalent radii, which at a saddle can be a mere contact. Energies count from the surface before the step, with any arriving gas far away. An imaginary wavenumber is from DFT's curvature along a direction that the optimiser's model gave, so its size is a lower limit. A slab's gap and edges are those of the whole thin slab at its k-points, surface states and underside included, so they aren't the material's own. Where a molecule has no bound empty level, its LUMO is a state of its box. The dipole is the whole cell's, and is positive where its positive end is on top. Lists of vibrations hold the other atoms still, and so can give a smaller imaginary one. Positions are those of the molecule and the atoms that hold it, with the vacuum along +z."}, "known_errors": ["This method's transition states missed our check against measurements: r²SCAN+rVV10 put 18 of 19, mostly of small molecules on silicon and metals, lower against the gas than experiments do, and was off by 0.38 eV on average (76% of their mean size, or 3.7 decades in a rate at 250 °C), and rev-vdW-DF2 by 0.30 eV (59%). A second check judged r²SCAN+rVV10's mean errors by pass marks that we fixed beforehand. Its measurements are mostly of small molecules, and its desorptions mostly of weakly bound ones, near 200 K. The 55 free-energy barriers to desorption from metals were 22% off, mostly too high, which passes, but is no better than guessing one value for all (rev-vdW-DF2 was 30% off, mostly too low, and misses). Without Au and Ag r²SCAN+rVV10's error is 32%, which would miss. The 31 on bare oxides and graphite were 18% off, which passes (rev-vdW-DF2 was 29% off, and misses). The 20 prefactors of desorption were 1.5 decades off, mostly too high, which only just passes, but is no better than guessing one value for all. The 16 free-energy barriers to a first reaction on metals were 26% off, mostly too low, which misses (rev-vdW-DF2 was 26% off, mostly too low, and misses). The 14 free-energy barriers to a layer's decomposition on metals were 51% off, mostly too high, which misses, and is no better than guessing one value for all (rev-vdW-DF2 was 50% off, and misses). The worst was four times too high, in a perfect layer that left its fragments no free site, and 3 more layers gave no value. The 10 chances that a precursor reacts at a collision were 4.2 decades off, too high in 8, which misses, and is no better than guessing one value for all (rev-vdW-DF2 was 4.0 decades off, too high in 8, and misses). About half of those references are our estimates from the dose that saturates a face, whereas the calculation is for its best site. The 12 chances that H₂ or CH₄ reacts at a collision with a metal were 1.6 decades off, too high in 12, which passes (rev-vdW-DF2 was 1.0 decades off, too high in 10, and passes). The 43 full layers' densities were 27% off, which misses. On metals the outcome was right for 42 of 43 molecules that react on heating, and 18 of 27 that leave whole, which misses. Another 5 of its slowest cases hadn't ended. No rate was checked for a precursor of Mo, Ru or Hf, on a native oxide, or for any precursor on a layer.", "In r²SCAN+rVV10, 39 bound states moved by 0.02 eV on average (1% of the binding), and by 0.2 eV at most. The tops of 34 fastest reactions moved by 0.11 eV (11% of the barrier): four were lower by 0.1 to 0.5 eV, and three were higher, the worst by 0.8 and 1.2 eV. Once a slower reaction's top fell by 0.5 eV, which made it the fastest. Both searches share their potentials and their rules for sites, so they can miss the same path.", "Outside the rates, energies are electronic ones, extrapolated to no smearing, with no zero-point, thermal or entropy terms and no spin–orbit coupling. They hold for this slab and coverage, and the slab's size wasn't varied for this case.", "The face is one ideal slab, without steps, defects or impurities other than any that its description names, and it carries one such molecule in each cell.", "These are calculated steps on ideal slabs, and no forecast of whether or where a film grows, even where the methods agree. A rule that we built on such steps called 22 of 50 published cases of selective deposition rightly (44%), where always saying “no selectivity” gets 25.", "The Al₂O₃ slab isn't in its lowest form. The values here count from the slab as it was prepared, unless they say otherwise."], "doubts": ["This is one patch of 1.1 nm² of one glass, whose sites differ from each other and from other patches'."], "binding": {"value": {"quantity": "adsorption energy, which is negative where it binds. With its sign turned it's the barrier to desorption, if none lies in the way of adsorption", "eV": {"r²SCAN+rVV10": -1.07, "HSE06-D3(BJ)": -1.21, "optB88-vdW": -1.18, "rev-vdW-DF2": -0.98, "ωB97M-V": -1.13, "r²SCAN+rVV10 on a finer k-mesh": -1.07}, "agreement": "The slab's 5 methods with dispersion agree on the sign, and span 0.23 eV, or 21% of r²SCAN+rVV10's value."}, "relaxed_poses_above_the_lowest_in_r²SCAN+rVV10_eV": "0.00, 0.00, 0.00, 0.05, 0.11, 0.13. These are the relaxations' own energies, before any search for a lower magnetic state.", "held_by": "1 bond between its S and the face's Al", "shortest_distances_Å": {"its S to the face's Al": 2.67}, "states": {"the surface alone": {"bonded_neighbours_Å": {"Al89": "O90 1.82, O81 1.85, O71 1.85, O56 1.88, O78 1.93", "H101": "O100 0.96"}, "bader_charges_e": {"Al89": 2.59, "H101": 0.61}, "gap_eV": {"r²SCAN+rVV10": 4.59, "HSE06-D3(BJ)": 5.68}, "band_edges_from_the_vacuum_eV": {"r²SCAN+rVV10": {"highest_filled": -6.72, "lowest_empty": -2.14}, "HSE06-D3(BJ)": {"highest_filled": -7.6, "lowest_empty": -1.92}}, "dipole_e_Å": -0.24}, "the free molecule": {"bonded_neighbours_Å": {"S112": "H119 1.34, C113 1.76", "C114": "H120 1.08, C115 1.39, C113 1.40"}, "bader_charges_e": {"S112": 0.1, "C114": 0.01}, "homo_lumo_gap_eV": {"r²SCAN+rVV10": 4.36, "HSE06-D3(BJ)": 5.11}}, "the bound molecule": {"bonded_neighbours_Å": {"Al89": "O90 1.82, O81 1.86, O71 1.87, O78 1.94, O56 2.00, S112 2.67", "H101": "O100 0.96", "S112": "H119 1.34, C113 1.78, Al89 2.67", "C114": "H120 1.08, C115 1.39, C113 1.40"}, "bader_charges_e": {"Al89": 2.59, "H101": 0.62, "S112": 0.0, "C114": -0.02, "sum over the atoms from the gas": 0.05}, "gap_eV": {"r²SCAN+rVV10": 4.48, "HSE06-D3(BJ)": 5.16}, "dipole_e_Å": 0.02}}, "vibrations": {"method": "r²SCAN+rVV10, harmonic, with imaginary wavenumbers written as negative", "moving_atoms": "C6H6S", "zero_point_energy_less_the_reactants_eV": 0.05, "wavenumbers_per_cm": [3186, 3182, 3174, 3165, 3158, 2671, 1612, 1608, 1504, 1470, 1358, 1338, 1204, 1182, 1110, 1103, 1044, 1019, 1016, 988, 928, 915, 857, 764, 714, 706, 627, 487, 430, 416, 398, 273, 221, 123, 101, 76, 51, 48, 33]}, "positions_Å": "O56 8.60 5.93 13.54; O71 8.91 6.77 15.95; O78 6.48 7.14 14.84; O81 6.04 4.70 14.88; Al89 7.62 5.62 15.25; O90 8.66 4.13 15.37; O100 7.61 1.53 16.33; H101 6.99 1.74 17.03; S112 6.89 5.49 17.81; C113 6.01 3.97 18.10; C114 6.56 2.95 18.87; C115 5.84 1.77 19.06; C116 4.58 1.61 18.49; C117 4.03 2.65 17.74; C118 4.74 3.83 17.54; H119 8.11 5.04 18.16; H120 7.56 3.05 19.29; H121 6.28 0.97 19.65; H122 4.03 0.69 18.63; H123 3.06 2.54 17.28; H124 4.31 4.61 16.93"}, "reactions": [{"sort": "condensation of its S–H with the face's O–H group", "equation": "OH* + PhSH → SPh* + H₂O", "reacting_bonds": {"where_the_path's_search_began": "in place of an OH bonded to one Al, with the molecule's hydrogen going straight to the OH", "bonds_to_form": ["H119–O106", "Al75–S112"], "bonds_to_break": ["S112–H119"], "bonds_free_to_break_or_stay": ["Al75–O106"]}, "outcome": "One saddle was found on the path. Another proposed path has a saddle 0.54 eV lower in r²SCAN+rVV10, but was passed over, as its product was poorer or its other stages higher or not found. The product has a lower form, which a learned potential found and DFT relaxed, and the way to it wasn't calculated.", "values": [{"quantity": "barrier, from the bound molecule to the highest saddle", "eV": {"r²SCAN+rVV10": 0.76, "HSE06-D3(BJ)": 0.8, "optB88-vdW": 0.86, "rev-vdW-DF2": 0.79, "ωB97M-V": 0.84, "r²SCAN+rVV10 on a finer k-mesh": 0.76}, "agreement": "The slab's 5 methods with dispersion span 0.10 eV, or 13% of r²SCAN+rVV10's value."}, {"quantity": "energy of the highest saddle, from the reactants apart", "eV": {"r²SCAN+rVV10": -0.31, "HSE06-D3(BJ)": -0.41, "optB88-vdW": -0.32, "rev-vdW-DF2": -0.19, "ωB97M-V": -0.29, "r²SCAN+rVV10 on a finer k-mesh": -0.3}, "agreement": "The slab's 5 methods with dispersion agree on the sign, and span 0.22 eV, or 71% of r²SCAN+rVV10's value."}, {"quantity": "reaction energy with all the products on the surface, from the reactants apart", "eV": {"r²SCAN+rVV10": -0.49, "HSE06-D3(BJ)": -0.59, "optB88-vdW": -0.5, "rev-vdW-DF2": -0.35, "ωB97M-V": -0.54, "r²SCAN+rVV10 on a finer k-mesh": -0.48}, "agreement": "The slab's 5 methods with dispersion agree on the sign, and span 0.24 eV, or 49% of r²SCAN+rVV10's value."}, {"quantity": "reaction energy with the by-product in the gas, from the reactants apart", "eV": {"r²SCAN+rVV10": 0.01, "HSE06-D3(BJ)": -0.23, "optB88-vdW": -0.06, "rev-vdW-DF2": 0.04, "ωB97M-V": -0.07, "r²SCAN+rVV10 on a finer k-mesh": 0.01}, "agreement": "The slab's 5 methods with dispersion disagree on the sign, and span 0.27 eV."}, {"quantity": "the same, with the product in its settled form", "eV": {"r²SCAN+rVV10": -0.12, "HSE06-D3(BJ)": -0.39, "optB88-vdW": -0.16, "rev-vdW-DF2": -0.05, "ωB97M-V": -0.22, "r²SCAN+rVV10 on a finer k-mesh": -0.12}, "agreement": "The slab's 5 methods with dispersion agree on the sign, and span 0.34 eV, or 283% of r²SCAN+rVV10's value."}, {"quantity": "desorption energy of the by-product, which includes the surface's relaxation afterwards, with no barrier searched for", "eV": {"r²SCAN+rVV10": 0.5, "HSE06-D3(BJ)": 0.36, "optB88-vdW": 0.44, "rev-vdW-DF2": 0.39, "ωB97M-V": 0.47, "r²SCAN+rVV10 on a finer k-mesh": 0.5}, "agreement": "The slab's 5 methods with dispersion agree on the sign, and span 0.14 eV, or 28% of r²SCAN+rVV10's value."}], "states": [{"state": "the path's start", "is": "a minimum", "energy_eV": -0.83, "lengths_Å": {"H119–O106": 1.97, "Al75–S112": 3.86, "S112–H119": 1.37, "Al75–O106": 1.74}, "bonded_neighbours_Å": {"Al75": "O106 1.74, O90 1.78, O77 1.86, O100 1.88, O79 2.15", "O106": "H107 0.96, Al75 1.74", "S112": "H119 1.37, C113 1.78", "H119": "S112 1.37"}, "bader_charges_e": {"Al75": 2.59, "O106": -1.41, "S112": -0.07, "H119": 0.12, "sum over the atoms from the gas": 0.02}, "gap_eV": {"r²SCAN+rVV10": 3.91, "HSE06-D3(BJ)": 4.61}, "dipole_e_Å": -0.3}, {"state": "the saddle", "is": "a saddle", "energy_eV": -0.31, "lengths_Å": {"H119–O106": 1.04, "Al75–S112": 2.94, "S112–H119": 1.95, "Al75–O106": 1.88}, "angles_deg": {"S112–H119–O106": 140, "Al75–O106–H119": 98, "H119–S112–Al75": 51, "O106–Al75–S112": 68}, "imaginary_wavenumber_per_cm": 130, "bonded_neighbours_Å": {"Al75": "O90 1.75, O100 1.84, O77 1.85, O106 1.88", "O106": "H107 0.97, H119 1.04, Al75 1.88", "S112": "C113 1.76", "H119": "O106 1.04"}, "bader_charges_e": {"Al75": 2.58, "O106": -1.34, "S112": -0.51, "H119": 0.59}, "gap_eV": {"r²SCAN+rVV10": 3.01, "HSE06-D3(BJ)": 3.61}, "dipole_e_Å": -0.48}, {"state": "the path's end", "is": "a minimum", "energy_eV": -0.49, "lengths_Å": {"H119–O106": 0.98, "Al75–S112": 2.42, "S112–H119": 2.32, "Al75–O106": 1.99}, "bonded_neighbours_Å": {"Al75": "O90 1.77, O100 1.90, O77 1.90, O106 1.99, S112 2.42", "O106": "H119 0.98, H107 0.99, Al75 1.99", "S112": "C113 1.77, Al75 2.42", "H119": "O106 0.98"}, "bader_charges_e": {"Al75": 2.56, "O106": -1.33, "S112": -0.64, "H119": 0.62}, "gap_eV": {"r²SCAN+rVV10": 3.46, "HSE06-D3(BJ)": 4.13}, "dipole_e_Å": -0.22, "other_bonds_since_the_reactants": "Al75–O79 parted"}, {"state": "the surface after the step", "is": "a minimum", "lengths_Å": {"Al75–S112": 2.23}, "bonded_neighbours_Å": {"Al75": "O90 1.77, O77 1.85, O100 1.89, O79 2.16, S112 2.23", "S112": "C113 1.78, Al75 2.23"}, "bader_charges_e": {"Al75": 2.54, "S112": -0.71}, "gap_eV": {"r²SCAN+rVV10": 3.24, "HSE06-D3(BJ)": 3.94}, "band_edges_from_the_vacuum_eV": {"r²SCAN+rVV10": {"highest_filled": -5.67, "lowest_empty": -2.43}, "HSE06-D3(BJ)": {"highest_filled": -6.15, "lowest_empty": -2.21}}, "dipole_e_Å": -0.43}, {"state": "the leaving gas", "is": "a molecule of H₂O", "lengths_Å": {"H119–O106": 0.96}, "bonded_neighbours_Å": {"O106": "H119 0.96, H107 0.96", "H119": "O106 0.96"}, "bader_charges_e": {"O106": -1.14, "H119": 0.57}, "homo_lumo_gap_eV": {"r²SCAN+rVV10": 7.22, "HSE06-D3(BJ)": 7.97}}, {"state": "the settled product", "bonded_neighbours_Å": {"Al75": "O90 1.79, O77 1.87, O100 1.94, O79 1.95, S112 2.26", "S112": "C113 1.77, Al75 2.26"}, "bader_charges_e": {"Al75": 2.55}, "gap_eV": {"r²SCAN+rVV10": 3.02, "HSE06-D3(BJ)": 3.68}, "dipole_e_Å": -0.45}], "vibrations_at_its_top": {"method": "r²SCAN+rVV10, harmonic, with imaginary wavenumbers written as negative", "moving_atoms": "C6H9AlO3S", "zero_point_energy_less_the_reactants_eV": 0.11, "wavenumbers_per_cm": [3660, 3620, 3178, 3173, 3169, 3141, 3133, 2529, 2488, 1608, 1592, 1496, 1468, 1458, 1383, 1353, 1313, 1195, 1172, 1110, 1093, 1087, 1047, 1016, 1005, 992, 914, 906, 875, 871, 779, 757, 718, 712, 712, 658, 628, 603, 549, 506, 500, 488, 477, 452, 432, 424, 324, 306, 289, 246, 214, 190, 181, 150, 120, 76, 66, 47, 43, -97]}, "positions_Å": {"the saddle": "Al75 9.08 2.51 15.94; O77 9.44 0.99 14.95; O90 8.67 4.11 15.36; O100 7.69 1.43 16.49; O106 10.66 2.67 16.94; H107 11.41 3.16 16.58; S112 8.56 3.25 18.74; C113 7.87 4.86 18.57; C114 8.45 5.96 19.21; C115 7.84 7.21 19.16; C116 6.65 7.39 18.46; C117 6.07 6.31 17.81; C118 6.68 5.05 17.86; H119 10.26 3.11 17.79; H120 9.36 5.82 19.78; H121 8.29 8.04 19.70; H122 6.16 8.36 18.43; H123 5.13 6.44 17.28; H124 6.19 4.20 17.39", "the surface after the step": "Al75 9.17 2.52 15.83; O77 9.44 0.91 14.97; O79 10.66 2.92 14.33; O90 8.66 4.14 15.34; O100 7.58 1.59 16.29; S112 10.47 2.55 17.65; C113 10.22 4.24 18.16; C114 11.25 5.17 18.04; C115 11.09 6.47 18.50; C116 9.89 6.86 19.08; C117 8.85 5.94 19.20; C118 9.02 4.64 18.75; H120 12.19 4.85 17.58; H121 11.90 7.18 18.41; H122 9.77 7.87 19.46; H123 7.92 6.23 19.66; H124 8.22 3.91 18.87"}}, {"sort": "scission of its S–H bond", "equation": "PhSH → SPh* + H*, by S–H scission", "reacting_bonds": {"where_the_path's_search_began": "with the molecule's H brought to an O atom bonded to three Al, and its S to an Al atom bonded to five O, across the bond between those", "bonds_to_form": ["H119–O90", "S112–Al89"], "bonds_to_break": ["S112–H119"], "bonds_free_to_break_or_stay": ["O90–Al89"]}, "outcome": "One saddle was found on the path.", "values": [{"quantity": "barrier, from the bound molecule to the highest saddle", "eV": {"r²SCAN+rVV10": 0.73, "HSE06-D3(BJ)": 0.75, "optB88-vdW": 0.78, "r²SCAN+rVV10 on a finer k-mesh": 0.73}}, {"quantity": "energy of the highest saddle, from the reactants apart", "eV": {"r²SCAN+rVV10": -0.34, "HSE06-D3(BJ)": -0.46, "optB88-vdW": -0.41, "rev-vdW-DF2": -0.27, "ωB97M-V": -0.23, "r²SCAN+rVV10 on a finer k-mesh": -0.34}, "agreement": "The slab's 5 methods with dispersion agree on the sign, and span 0.23 eV, or 68% of r²SCAN+rVV10's value."}, {"quantity": "reaction energy with all the products on the surface, from the reactants apart", "eV": {"r²SCAN+rVV10": -0.91, "HSE06-D3(BJ)": -1.06, "optB88-vdW": -1.01, "rev-vdW-DF2": -0.84, "ωB97M-V": -0.99, "r²SCAN+rVV10 on a finer k-mesh": -0.91}, "agreement": "The slab's 5 methods with dispersion agree on the sign, and span 0.22 eV, or 24% of r²SCAN+rVV10's value."}], "states": [{"state": "the saddle", "is": "a saddle", "energy_eV": -0.34, "lengths_Å": {"H119–O90": 1.25, "S112–Al89": 2.46, "S112–H119": 1.66, "O90–Al89": 1.99}, "angles_deg": {"S112–H119–O90": 151, "Al89–O90–H119": 74, "H119–S112–Al89": 55, "O90–Al89–S112": 78}, "imaginary_wavenumber_per_cm": 889, "bonded_neighbours_Å": {"Al89": "O81 1.85, O71 1.85, O78 1.89, O90 1.99, O56 2.04, S112 2.46", "O90": "H119 1.25, Al75 1.84, Al54 1.97, Al89 1.99", "S112": "H119 1.66, C113 1.78, Al89 2.46", "H119": "O90 1.25, S112 1.66"}, "bader_charges_e": {"Al89": 2.58, "O90": -1.58, "S112": -0.47, "H119": 0.44, "sum over the atoms from the gas": -0.1}, "gap_eV": {"r²SCAN+rVV10": 3.79, "HSE06-D3(BJ)": 4.43}, "dipole_e_Å": -0.31}, {"state": "the path's end", "is": "a minimum", "energy_eV": -0.91, "lengths_Å": {"H119–O90": 0.98, "S112–Al89": 2.28, "S112–H119": 3.3, "O90–Al89": 2.04}, "bonded_neighbours_Å": {"Al89": "O81 1.85, O71 1.85, O78 1.91, O90 2.04, S112 2.28", "O90": "H119 0.98, Al75 1.95, Al54 2.02, Al89 2.04", "S112": "C113 1.77, Al89 2.28", "H119": "O90 0.98"}, "bader_charges_e": {"Al89": 2.56, "O90": -1.52, "S112": -0.68, "H119": 0.62, "sum over the atoms from the gas": -0.16}, "gap_eV": {"r²SCAN+rVV10": 3.23, "HSE06-D3(BJ)": 3.95}, "dipole_e_Å": -0.37, "other_bonds_since_the_reactants": "O56–Al89 parted"}]}], "rates": {"about": "Rates are by transition-state theory, from each named method's energies on r²SCAN+rVV10's structures, with a value for each temperature. The spread is the range of the methods' logarithms. rev-vdW-DF2 and optB88-vdW are close kin, so their agreement shows little. Gases are ideal, with their translation, rigid rotation, symmetry number and spin. Calculated vibrations are r²SCAN+rVV10's harmonic ones, of the whole molecule and of the surface's light atoms that it engages. A small imaginary one counts as real, and any under 50 cm⁻¹ is raised to that. Estimated vibrations come from a rule of ours, which turns a gas's rigid motions into soft vibrations and is fitted to calculated ones, so their prefactors are only typical ones. On 919 calculated states, most of them outside that fit, it misses the free energy's thermal part by 12% on average (about 13-fold in a rate at 280 °C), and by far more with bulky ligands, so it's shifted to match a like calculated state where there is one. Every site is taken to cover 0.2 nm², to match the calculated one, to ignore its neighbours and to trap each molecule that strikes it while it's empty. Desorption follows from that by detailed balance. “At once” marks a constant over kT/h, about 10¹³ s⁻¹, where this theory fails and no spread is given. A reaction's rate is how fast an unreacted site is converted for good, if that were its only reaction. A product can fall back until its by-product leaves, or until a further step uses it up, which is assumed to take a second. Only the time that a site spends unreacted is counted, so a rate can exceed that step's. The rate includes the wait for a molecule, so it can't exceed the collisions, and methods that all reach that limit may still differ on the barrier. Tunnelling, other conformers and a weakly bound molecule's free gliding are left out, so the spread isn't the whole error. These are single steps on an ideal face, and not rates of growth.", "celsius": [150, 250, 350, 450], "gas_pressure_Pa": 10, "log10_collisions_with_a_site_per_second": [4.4, 4.3, 4.3, 4.3], "the_whole_molecule": {"vibrations": "calculated", "entropy_of_adsorption_J_per_mol_K_at_250_C_and_1_bar": -180, "desorption": {"log10_prefactor_per_second_at_250_C": 17.5, "arrhenius_activation_energy_eV_at_250_C": {"r²SCAN+rVV10": 0.95, "rev-vdW-DF2": 0.86, "optB88-vdW": 1.06, "HSE06-D3(BJ)": 1.09, "ωB97M-V": 1.01}, "log10_rate_constant_per_second": {"r²SCAN+rVV10": [6.2, 8.4, 9.9, 10.9], "rev-vdW-DF2": [7.3, 9.3, 10.6, 11.5], "optB88-vdW": [4.9, 7.3, 8.9, 10.1], "HSE06-D3(BJ)": [4.5, 7.0, 8.7, 9.9], "ωB97M-V": [5.4, 7.8, 9.3, 10.4], "spread": [2.8, 2.3, 1.9, 1.6]}}, "log10_share_of_sites_taken_if_it_did_not_react": {"r²SCAN+rVV10": [-1.8, -4.1, -5.6, -6.6], "rev-vdW-DF2": [-2.9, -4.9, -6.3, -7.2], "optB88-vdW": [-0.6, -3.0, -4.6, -5.8], "HSE06-D3(BJ)": [-0.4, -2.7, -4.4, -5.6], "ωB97M-V": [-1.1, -3.4, -5.0, -6.2], "spread": [2.5, 2.2, 1.9, 1.6]}}, "reactions": [{"equation": "OH* + PhSH → SPh* + H₂O", "vibrations": "calculated", "over_its_transition_state_from_the_bound_molecule": {"log10_prefactor_per_second_at_250_C": 11.2, "arrhenius_activation_energy_eV_at_250_C": {"r²SCAN+rVV10": 0.78, "rev-vdW-DF2": 0.81, "optB88-vdW": 0.88, "HSE06-D3(BJ)": 0.82, "ωB97M-V": 0.86}, "log10_rate_constant_per_second": {"r²SCAN+rVV10": [1.9, 3.7, 4.9, 5.7], "rev-vdW-DF2": [1.6, 3.4, 5.5], "optB88-vdW": [2.7, 4.0], "HSE06-D3(BJ)": [1.4, 3.3, 4.5, 5.4], "ωB97M-V": [2.9, 4.2, 5.2]}}, "log10_reverse_rate_constant_per_second": {"r²SCAN+rVV10": [10.9, 11.2, 11.4, 11.6], "rev-vdW-DF2": [11.2, 11.4, 11.6, 11.8], "optB88-vdW": [10.9, 11.3, 11.5, 11.6], "HSE06-D3(BJ)": [10.9, 11.2, 11.4, 11.6], "ωB97M-V": [10.0, 10.5, 10.9, 11.1], "spread": [1.2]}, "desorption_of_its_by_product": {"log10_rate_constant_per_second": {"r²SCAN+rVV10": [12.3, "at once", "at once", "at once"], "rev-vdW-DF2": ["at once", "at once", "at once", "at once"], "optB88-vdW": ["at once", "at once", "at once", "at once"], "HSE06-D3(BJ)": ["at once", "at once", "at once", "at once"], "ωB97M-V": [12.7, "at once", "at once", "at once"]}}, "log10_chance_that_a_colliding_molecule_reacts_before_it_leaves": {"rev-vdW-DF2": [-5.7, -5.9, -5.9, -6.0], "optB88-vdW": [-4.2, -4.6, -4.9], "HSE06-D3(BJ)": [-3.2, -3.8, -4.2, -4.5], "ωB97M-V": [-4.6, -4.9, -5.3]}, "log10_rate_per_site_per_second_if_it_were_the_only_reaction": {"r²SCAN+rVV10": [0.0], "rev-vdW-DF2": [-1.4, -1.5, -1.6, -1.7], "optB88-vdW": [0.1, -0.3, -0.6, -0.8], "HSE06-D3(BJ)": [1.0, 0.6, 0.1, -0.2], "ωB97M-V": [-0.2, -0.6, -0.8, -1.0]}}, {"equation": "PhSH → SPh* + H*, by S–H scission", "note": "By r²SCAN+rVV10 at 150 °C its product mostly falls back, so its rate rests on the assumed further step, and would be higher if that is quicker.", "vibrations": "calculated and estimated", "over_its_transition_state_from_the_bound_molecule": {"log10_prefactor_per_second_at_250_C": 11.2, "log10_rate_constant_per_second": {"r²SCAN+rVV10": [2.9, 4.5, 5.6, 6.3], "rev-vdW-DF2": [3.2, 5.8, 6.5], "optB88-vdW": [2.4, 4.0, 5.2, 6.0], "HSE06-D3(BJ)": [2.6, 4.3, 5.4, 6.2], "ωB97M-V": [0.8, 2.8, 4.2]}}, "log10_rate_per_site_per_second_if_it_were_the_only_reaction": {"r²SCAN+rVV10": [-5.3, -7.2, -8.5, -9.5], "rev-vdW-DF2": [-6.1, -7.9, -9.1, -9.9], "optB88-vdW": [-4.2, -6.2, -7.7, -8.7], "HSE06-D3(BJ)": [-3.8, -5.8, -7.3, -8.4], "ωB97M-V": [-6.5, -7.9, -8.9]}}]}, "run_times": ["placing of the adsorbate's starts, by geometry alone: 3 s on 4 vCPUs (AMD EPYC).", "relaxations with a learned potential, and not DFT, 2 runs (124 atoms): 1 to 52 s each on one shared H100.", "anneals by molecular dynamics, and relaxations with a learned potential, and not DFT, 3 runs (121 to 124 atoms): 31 to 51 s each on one shared H100.", "search for poses with the learned potential PET-MAD-S 1.6.0 and D3 (124 atoms): 2,568 s on 16 vCPUs (AMD EPYC).", "r²SCAN+rVV10 relaxation, with the learned potential PET-MAD choosing the steps, 12 runs (111 to 124 atoms): 35 to 126 s each on 16 vCPUs (AMD EPYC, Intel Xeon).", "r²SCAN+rVV10 single point, with a search for lower electronic states, 16 runs (111 to 124 atoms): 40 to 250 s each on 16 vCPUs (AMD EPYC).", "r²SCAN+rVV10 relaxation of a molecule in the DFT code, with the learned potential PET-MAD choosing the steps, 2 runs (3 to 13 atoms): 24 to 56 s each on 8 vCPUs (AMD EPYC, Intel Xeon).", "r²SCAN+rVV10 single point of a molecule in the DFT code, with a search for lower electronic states, 4 runs (3 to 13 atoms): 25 to 60 s each on 8 vCPUs (AMD EPYC).", "search for the step's paths with the learned potential PET-MAD and D3(BJ), 2 runs (124 atoms): 5,153 to 5,759 s each on 16 vCPUs (AMD EPYC).", "first guesses at the step's saddles with the learned potential PET-MAD and D3(BJ), 2 runs (124 atoms): 674 to 744 s each on 16 vCPUs (AMD EPYC).", "searches for saddles and their ends with a learned potential, and not DFT, 6 runs (124 atoms): 15 to 313 s each on one shared H100.", "turning groups about their bonds, with no energies, 2 runs: 4 s each on 4 vCPUs (Intel Xeon).", "checks of the proposed structures with the learned potential PET-MAD and D3(BJ), 2 runs (124 atoms): 342 to 441 s each on 8 vCPUs (AMD EPYC).", "r²SCAN+rVV10 search for saddles and their ends in the DFT code, with the learned potential PET-MAD choosing the steps, 2 runs (124 atoms): 1,645 to 2,265 s each on 16 vCPUs (AMD EPYC).", "rev-vdW-DF2 single point, with a search for lower electronic states, 3 runs (111 to 124 atoms): 29 to 166 s each on 16 vCPUs (AMD EPYC, Intel Xeon).", "optB88-vdW single point, with a search for lower electronic states, 3 runs (111 to 124 atoms): 49 to 54 s each on 16 vCPUs (AMD EPYC, Intel Xeon).", "HSE06-D3(BJ) single point, with a search for lower electronic states, 3 runs (111 to 124 atoms): 15 to 20 s each on one H200.", "ωB97M-V single point, with a search for lower electronic states, 3 runs (111 to 124 atoms): 27 to 31 s each on one H200.", "rev-vdW-DF2 single point of a molecule in the DFT code, with a search for lower electronic states, 2 runs (3 to 13 atoms): 15 to 41 s each on 8 vCPUs (AMD EPYC).", "optB88-vdW single point of a molecule in the DFT code, with a search for lower electronic states, 2 runs (3 to 13 atoms): 34 to 55 s each on 8 vCPUs (AMD EPYC, Intel Xeon).", "HSE06-D3(BJ) single point of a molecule in the DFT code, with a search for lower electronic states, 2 runs (3 to 13 atoms): 16 to 47 s each on 8 vCPUs (AMD EPYC).", "ωB97M-V single point of a molecule in the DFT code, with a search for lower electronic states, 2 runs (3 to 13 atoms): 58 to 115 s each on 8 vCPUs (AMD EPYC).", "rev-vdW-DF2 single points on 4 structures in the DFT code, with a search for lower electronic states (124 atoms): 259 s on 16 vCPUs (AMD EPYC).", "optB88-vdW single points on 4 structures in the DFT code, with a search for lower electronic states (124 atoms): 196 s on 16 vCPUs (AMD EPYC).", "HSE06-D3(BJ) single points on 4 structures in the DFT code, with a search for lower electronic states (124 atoms): 55 s on one H200.", "ωB97M-V single points on 4 structures in the DFT code, with a search for lower electronic states (124 atoms): 112 s on one H200.", "r²SCAN+rVV10 single points on 4 structures in the DFT code, with a search for lower electronic states (124 atoms): 1,219 s on 16 vCPUs (AMD EPYC).", "rev-vdW-DF2 single points on 3 structures in the DFT code, with a search for lower electronic states (124 atoms): 139 s on 16 vCPUs (AMD EPYC).", "optB88-vdW single points on 3 structures in the DFT code, with a search for lower electronic states (124 atoms): 168 s on 16 vCPUs (AMD EPYC).", "HSE06-D3(BJ) single points on 3 structures in the DFT code, with a search for lower electronic states (124 atoms): 53 s on one H200.", "ωB97M-V single points on 3 structures in the DFT code, with a search for lower electronic states (124 atoms): 75 s on one H200.", "r²SCAN+rVV10 single points on 3 structures in the DFT code, with a search for lower electronic states (124 atoms): 901 s on 16 vCPUs (Intel Xeon).", "r²SCAN+rVV10 force constants by finite differences in the DFT code, 9 runs (111 to 124 atoms): 99 to 1,325 s each on 16 vCPUs (AMD EPYC, Intel Xeon).", "r²SCAN+rVV10 force constants by finite differences in the DFT code, 2 runs (3 to 13 atoms): 202 to 500 s each on 8 vCPUs (AMD EPYC, Intel Xeon)."]}